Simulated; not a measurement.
{"formula": "RbEuZnS3", "space_group": "Cmcm", "property": "relaxed structure and formation energy", "method": {"name": "r²SCAN+rVV10", "program": "dft"}, "notes": ["A learned potential took the relaxation's first steps, and DFT finished it. No distortion of lower symmetry was looked for, except any that an order of spins or orbitals brings, so the crystal may be unstable against one.", "The hull is built from a list of measured and predicted phases of these elements, in the same method. Most of those were relaxed by a learned potential and then loosely by DFT, which in a few left the potential's cell as it was.", "The states at the Fermi level are averaged over about 0.1 eV.", "A label such as S1 counts that element's sites, in the structure's order.", "Our list of phases has no other structure of this formula, so none was compared.", "r²SCAN can make the volume of a compound of divalent Eu 5% too small. It also binds trivalent Eu too weakly, by about 0.6 eV for each Eu atom beyond its usual error, in our test against measurement."], "caution": "Some of these results are doubtful; see the notes after them.", "values": {"formation_energy_eV_per_atom": -1.557, "energy_above_hull_meV_per_atom": 38, "cohesive_energy_eV_per_atom": 3.91, "band_gap_eV": 0.0, "states_at_fermi_level_per_eV_per_atom": 0.41, "unenhanced_sommerfeld_coefficient_mJ_per_K2_per_mol_of_atoms": 0.96, "density_g_per_cm3": 4.22, "volume_Å3_per_atom": 26.15, "magnetic_order": "ferromagnetic", "kind_of_order_is_decided_in_this_method": false, "net_moment_μB_per_formula_unit": 6.0, "dimensions_of_bonding": 3, "is_polar": false, "nearest_neighbours_Å": {"Zn–S": 2.3, "Eu–S": 2.78, "Rb–S": 3.33}, "neighbours": {"Rb": "8 S (2 at 3.33, 4 at 3.43 and 2 at 3.83 Å) and 2 Zn at 3.75 Å [1 more S at 4.51 Å]", "Eu": "6 S (4 at 2.78 and 2 at 2.82 Å) [EuS₆ octahedron, angles 86 to 94°]", "Zn": "4 S (2 at 2.30 and 2 at 2.44 Å) [ZnS₄ tetrahedron, angles 107 to 117°]", "S1": "2 Zn at 2.44 Å (113° apart), 2 Eu at 2.82 Å and 2 Rb at 3.33 Å", "S2": "1 Zn at 2.30 Å, 2 Eu at 2.78 Å and 3 Rb (2 at 3.43 and 1 at 3.83 Å)"}, "shortest_distances_of_other_pairs_Å": {"Eu–Zn": 3.43}, "lowest_mixture_of_other_formulas": [{"formula": "RbEu2S3", "space_group": "P6_3/mmc", "share_of_atoms": 0.5, "formation_energy_eV_per_atom": -2.146, "structure_is_by_analogy": true}, {"formula": "Rb2Zn3S4", "space_group": "Ibam", "share_of_atoms": 0.281, "formation_energy_eV_per_atom": -1.162, "structure_is_from": "the Materials Project"}, {"formula": "ZnS", "space_group": "F-43m", "share_of_atoms": 0.146, "formation_energy_eV_per_atom": -0.973, "structure_is_from": "the Materials Project"}, {"formula": "Rb2S5", "space_group": "P2_12_12_1", "share_of_atoms": 0.073, "formation_energy_eV_per_atom": -0.74, "structure_is_from": "the Materials Project"}], "energy_above_that_mixture_meV_per_atom": 38}, "structure": {"cell": {"a": 4.054, "b": 14.303, "c": 10.824}, "sites": [["Rb", "4c", 0, 0.2597, 0.25], ["Eu", "4a", 0, 0, 0], ["Zn", "4c", 0, 0.5392, 0.25], ["S", "4c", 0, 0.9445, 0.25], ["S", "8f", 0, 0.3769, 0.5685]], "relaxed_in": "r²SCAN+rVV10", "before_relaxation": {"source": "a calculated one from the Alexandria database", "space_group": "Cmcm", "cell": {"a": 4.098, "b": 14.797, "c": 10.993}, "sites": [["Rb", "4c", 0, 0.2582, 0.25], ["Eu", "4a", 0, 0, 0], ["Zn", "4c", 0, 0.5359, 0.25], ["S", "4c", 0, 0.9437, 0.25], ["S", "8f", 0, 0.3805, 0.5711]]}}, "notes_on_the_results": {"notes": ["Through its 6 S, Eu shares edges with 2 Eu and 4 Zn, and corners with 2 Eu (Eu–S–Eu 147°). Through its 4 S, Zn shares edges with 4 Eu, and corners with 2 Zn (Zn–S–Zn 113°). That count leaves out Rb.", "The formation energy is relative to bcc Rb, distorted bcc Eu (antiferromagnetic in r²SCAN+rVV10), hcp Zn and orthorhombic S₈.", "Its Eu has a moment of about 6 μB, which marks it as trivalent, or nearly so. The real trivalent ion has no moment in its ground state, since its orbital moment, which is left out here, cancels its spin. r²SCAN+rVV10 also puts its one empty majority-spin 4f level at or just above the Fermi level, which closes any real gap or makes it far too narrow.", "The magnetic order is undecided, since the lowest states are too close to rank with confidence.", "It has no gap, as the valence and conduction bands overlap, by at least 0.35 eV. r²SCAN puts europium's filled 4f states too high, which often closes a gap, and then makes its magnetic order unreliable. In that functional the crystal's electrons nearly fill whole bands, so the real one may well be a semiconductor.", "r²SCAN+rVV10 can choose the wrong magnetic order in a metal."], "on_the_method": {"known_error": "On compounds with a large volume per atom in our tests, it missed measured formation enthalpies by 0.06 eV per atom and volumes by 1.7% on average. Its competing phases and elements may have used any of our builds. Put on one zero, their energies agreed within 0.13 meV per atom in nine of ten, but about one magnetic run in fifty ended in another state."}}, "run_times": {"relaxation_and_ground_state": ["The learned potential PET-OMat, first guess at the structure, which DFT may not use (12 atoms): 8 s on 4 vCPUs (AMD EPYC).", "r²SCAN+rVV10 single point (12 atoms, 48 k-points, spin-polarised): 32 s on 4 vCPUs (Intel Xeon).", "r²SCAN+rVV10 single point, 16 runs (spin-polarised): from 18 s (12 atoms, 192 k-points, light settings) to 69 s (24 atoms, 160 k-points) on 16 vCPUs (Intel Xeon), summing to 9.3 min.", "r²SCAN+rVV10 relaxation (12 atoms, 144 k-points, spin-polarised, 6 steps): 31 s on 16 vCPUs (Intel Xeon).", "r²SCAN+rVV10 single point with band energies, 2 runs (12 atoms, 320 k-points, spin-polarised): 38 s (bands at 150 k-points) and 53 s (bands at 4 k-points) on 16 vCPUs (Intel Xeon).", "Together these used 3.1 vCPU-hours."]}}